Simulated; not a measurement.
{"series": "interstitial Ga in a stack of amorphous HfO₂ on amorphous InGaZnO₄, by its depth at interface 2, amorphous InGaZnO₄ over amorphous HfO₂", "what_changes": "its depth, and with it the local bonds and strain, and the potential of any built-in field, which in a glass is an accident of this small cell", "about": "These values are gathered from the members' own records, and the series may have further members that aren't given here. A pair of members is compared in the methods that have both. The methods disagree on it if two put it in opposite orders, each by more than any stated margin, and it's otherwise too close to tell if one is within that margin. Signs are counted likewise. A percentage is null where the mean size is within the margin. Agreement between methods doesn't show that they're right.", "quantities": [{"quantity": "the formation energy of charge +3, in eV, with atoms exchanged with their elements and the Fermi level at the valence edge of amorphous InGaZnO₄", "methods_and_checks": ["Plane-wave PAW DFT, with waves that fade out about a cutoff of 510 eV and end at 561, the one k-point (¼, ¼, ¼) and 0.01 eV of Gaussian smearing. The meta-GGA r²SCAN and the screened hybrid HSE06 each relaxed all the atoms, at a fixed lattice. Each cell is a periodic stack of 200 to 350 atoms or so, and a charge's images are corrected for in a model of layered dielectrics. Each charge has the lowest form that a search found near that site with the charge kept at the defect. Where a level lies outside the stack's gap, one of its charges is only metastable, and may lie several eV over a form that gives its carrier to the bands. A layer's band edges are calculated apart, in the same functional on a k-mesh, and lined up by the potential at its inner atoms. They are the bulk material's, and lack a thin layer's confinement, though a monolayer's are those of the lone sheet. A crystal's have r²SCAN's shift from spin–orbit coupling, which nothing else has, and a glass's lie in the tails of its bands. Against 10 measured levels of dangling bonds at Si and SiC under SiO₂, HSE06 was 0.58 eV off on average (28% of the gap). That failed our check, as it did no better between like cases than predicting no change. On Si its +1/0 levels were on average 0.31 eV too low (28%), and its 0/−1 levels 0.13 eV too high (12%). On SiC those of a C adatom over a second-layer C, which may not be the measured centre, were 2.01 eV too high (62%). Against 46 measured levels of main-group defects in bulk crystals, placed in the middle of such stacks' channels, HSE06 gave a value for 43, and was 0.13 eV off on average (7% of the gap). That missed our marks, but beat predicting no change between like cases. Against 24 measured levels of transition metals placed likewise, HSE06 was 0.18 eV off on average (13% of the gap). That passed our check. Against 9 measured levels in insulators, which are less surely assigned, HSE06 gave a value for 7, and was 0.54 eV off on average (8% of the insulator's calculated gap), mostly too low. That missed our marks, but beat predicting no change between like cases. Against 36 measured valence offsets at insulators, HSE06 was 0.73 eV off on average (36% of their size), mostly too low. That missed our marks, but beat predicting no change between like cases. HSE06's isotropic hyperfine couplings were a median of 22% from 9 measured ones. That missed our marks, but beat predicting no change between like cases."], "members": [{"member": "4.5 Å into the amorphous HfO₂ from interface 1, amorphous InGaZnO₄ under amorphous HfO₂ (started beside O254)", "note": "Its own record counts from the other face of amorphous InGaZnO₄, whose edge differs by -0.06 eV in HSE06. In HSE06's charge +3 the atoms that have moved or rebonded reach nearly or right across the cell, so that form may need its own periodic images. ", "HSE06": -11.03, "HISS": -13.2, "r²SCAN": -8.21}, {"member": "4.0 Å into the amorphous HfO₂ from interface 2, amorphous InGaZnO₄ over amorphous HfO₂ (started beside O244)", "note": "In HSE06 these atoms have left their sites in the clean stack, by up to 1.8 Å: in charge +1, Hf157. The energies and levels of such a charge include that rearrangement. In charge +2 the atoms ended in different forms in HSE06 and r²SCAN, so part of their difference is one of structure.", "HSE06": -8.53, "HISS": -10.3, "r²SCAN": -6.0}, {"member": "0.2 Å into the amorphous InGaZnO₄ from interface 2, amorphous InGaZnO₄ over amorphous HfO₂ (started beside O186)", "note": "In a cell of twice the area, charge +3 relaxed to other bonds, which is part of its change there.", "HSE06": -8.35, "HISS": -10.17, "r²SCAN": -5.82}, {"member": "0.5 Å into the amorphous InGaZnO₄ from interface 2, amorphous InGaZnO₄ over amorphous HfO₂ (started beside O107)", "note": "In HSE06 these atoms have left their sites in the clean stack, by up to 1.7 Å: in charge +3, Zn53. The energies and levels of such a charge include that rearrangement. A cell of twice the area moves HSE06's energy of charge +3 by -0.17 eV, so the values aren't converged to better than that. In a cell of twice the area, charge +3 relaxed to other bonds, which is part of its change there.", "HSE06": -8.32, "HISS": -10.2, "r²SCAN": -5.76}, {"member": "3.8 Å into the amorphous InGaZnO₄ from interface 2, amorphous InGaZnO₄ over amorphous HfO₂ (started beside O234)", "note": "In HSE06 these atoms have left their sites in the clean stack, by up to 2.9 Å: in charge +3, Zn54; in charge +2 and +1, Zn49 and Zn54. The energies and levels of such a charge include that rearrangement. In HSE06's charge +3, +2 and +1 the added atom has pushed one of the stack's own over 2 Å away. The place given is the added atom's, and the trap may lie several Å from it.", "HSE06": -7.99, "HISS": -9.84, "r²SCAN": -5.51}, {"member": "6.9 Å into the amorphous InGaZnO₄ from interface 2, amorphous InGaZnO₄ over amorphous HfO₂ (started beside O253)", "note": "A cell of twice the area moves HSE06's energy of charge +3 by +0.47 eV, so the values aren't converged to better than that.", "HSE06": -7.95, "HISS": -9.79, "r²SCAN": -5.5}], "agreement": {"margin": 0.05, "all methods": {"on_each_member's_sign": {"agree": 6, "disagree": 0}, "on_each_pair's_order": {"agree": 13, "disagree": 0, "too_close_to_tell": 2}}, "HISS against HSE06": {"on_each_member's_sign": {"agree": 6, "disagree": 0}, "on_each_pair's_order": {"agree": 13, "disagree": 0, "too_close_to_tell": 2}, "mean_difference": -1.89, "mean_absolute_difference_as_percent_of_the_mean_size": 21.7, "mean_absolute_difference_in_changes_between_members_as_percent_of_their_mean_size": 12.8}, "r²SCAN against HSE06": {"on_each_member's_sign": {"agree": 6, "disagree": 0}, "on_each_pair's_order": {"agree": 13, "disagree": 0, "too_close_to_tell": 2}, "mean_difference": 2.56, "mean_absolute_difference_as_percent_of_the_mean_size": 29.5, "mean_absolute_difference_in_changes_between_members_as_percent_of_their_mean_size": 12.3}}}, {"quantity": "the level +3/+2, in eV over the valence edge of amorphous InGaZnO₄", "methods_and_checks": ["Plane-wave PAW DFT, with waves that fade out about a cutoff of 510 eV and end at 561, the one k-point (¼, ¼, ¼) and 0.01 eV of Gaussian smearing. The meta-GGA r²SCAN and the screened hybrid HSE06 each relaxed all the atoms, at a fixed lattice. Each cell is a periodic stack of 200 to 350 atoms or so, and a charge's images are corrected for in a model of layered dielectrics. Each charge has the lowest form that a search found near that site with the charge kept at the defect. Where a level lies outside the stack's gap, one of its charges is only metastable, and may lie several eV over a form that gives its carrier to the bands. A layer's band edges are calculated apart, in the same functional on a k-mesh, and lined up by the potential at its inner atoms. They are the bulk material's, and lack a thin layer's confinement, though a monolayer's are those of the lone sheet. A crystal's have r²SCAN's shift from spin–orbit coupling, which nothing else has, and a glass's lie in the tails of its bands. Against 10 measured levels of dangling bonds at Si and SiC under SiO₂, HSE06 was 0.58 eV off on average (28% of the gap). That failed our check, as it did no better between like cases than predicting no change. On Si its +1/0 levels were on average 0.31 eV too low (28%), and its 0/−1 levels 0.13 eV too high (12%). On SiC those of a C adatom over a second-layer C, which may not be the measured centre, were 2.01 eV too high (62%). Against 46 measured levels of main-group defects in bulk crystals, placed in the middle of such stacks' channels, HSE06 gave a value for 43, and was 0.13 eV off on average (7% of the gap). That missed our marks, but beat predicting no change between like cases. Against 24 measured levels of transition metals placed likewise, HSE06 was 0.18 eV off on average (13% of the gap). That passed our check. Against 9 measured levels in insulators, which are less surely assigned, HSE06 gave a value for 7, and was 0.54 eV off on average (8% of the insulator's calculated gap), mostly too low. That missed our marks, but beat predicting no change between like cases. Against 36 measured valence offsets at insulators, HSE06 was 0.73 eV off on average (36% of their size), mostly too low. That missed our marks, but beat predicting no change between like cases. HSE06's isotropic hyperfine couplings were a median of 22% from 9 measured ones. That missed our marks, but beat predicting no change between like cases."], "members": [{"member": "in charge +3, 4.0 Å into the amorphous HfO₂ from interface 2, amorphous InGaZnO₄ over amorphous HfO₂; in charge +2, 3.0 Å into the amorphous HfO₂ from interface 2, amorphous InGaZnO₄ over amorphous HfO₂ (started beside O244)", "note": "In HSE06 these two charges are never the lowest together. In HSE06 these atoms have left their sites in the clean stack, by up to 1.8 Å: in charge +1, Hf157. The energies and levels of such a charge include that rearrangement. In charge +2 the atoms ended in different forms in HSE06 and r²SCAN, so part of their difference is one of structure.", "HSE06": 4.51, "HISS": 5.15, "TASK": 3.98, "r²SCAN": 3.62}, {"member": "in charge +3, 0.5 Å into the amorphous InGaZnO₄ from interface 2, amorphous InGaZnO₄ over amorphous HfO₂; in charge +2, 1.2 Å into the amorphous InGaZnO₄ from interface 2, amorphous InGaZnO₄ over amorphous HfO₂ (started beside O107)", "note": "In HSE06 these two charges are never the lowest together. In HSE06 these atoms have left their sites in the clean stack, by up to 1.7 Å: in charge +3, Zn53. The energies and levels of such a charge include that rearrangement. A cell of twice the area moves HSE06's energy of charge +3 by -0.17 eV, so the values aren't converged to better than that. In a cell of twice the area, charge +3 relaxed to other bonds, which is part of its change there.", "HSE06": 3.88, "HISS": 4.58, "TASK": 3.26, "r²SCAN": 2.9}, {"member": "in charge +3, 3.8 Å into the amorphous InGaZnO₄ from interface 2, amorphous InGaZnO₄ over amorphous HfO₂; in charge +2, 3.8 Å into the amorphous InGaZnO₄ from interface 2, amorphous InGaZnO₄ over amorphous HfO₂ (started beside O234)", "note": "In HSE06 these two charges are never the lowest together. In HSE06 these atoms have left their sites in the clean stack, by up to 2.9 Å: in charge +3, Zn54; in charge +2 and +1, Zn49 and Zn54. The energies and levels of such a charge include that rearrangement. In HSE06's charge +3, +2 and +1 the added atom has pushed one of the stack's own over 2 Å away. The place given is the added atom's, and the trap may lie several Å from it.", "HSE06": 2.87, "HISS": 3.51, "TASK": 2.39, "r²SCAN": 2.15}], "agreement": {"margin": 0.05, "HISS against HSE06": {"on_each_member's_sign": {"agree": 3, "disagree": 0}, "on_each_pair's_order": {"agree": 3, "disagree": 0}, "mean_difference": 0.66, "mean_absolute_difference_as_percent_of_the_mean_size": 17.6, "mean_absolute_difference_in_changes_between_members_as_percent_of_their_mean_size": 3.7}, "TASK against HSE06": {"on_each_member's_sign": {"agree": 3, "disagree": 0}, "on_each_pair's_order": {"agree": 3, "disagree": 0}, "mean_difference": -0.543, "mean_absolute_difference_as_percent_of_the_mean_size": 14.5, "mean_absolute_difference_in_changes_between_members_as_percent_of_their_mean_size": 8.5}, "r²SCAN against HSE06": {"on_each_member's_sign": {"agree": 3, "disagree": 0}, "on_each_pair's_order": {"agree": 3, "disagree": 0}, "mean_difference": -0.863, "mean_absolute_difference_as_percent_of_the_mean_size": 23.0, "mean_absolute_difference_in_changes_between_members_as_percent_of_their_mean_size": 15.9}}}, {"quantity": "the formation energy of charge +2, in eV, with atoms exchanged with their elements and the Fermi level at the valence edge of amorphous InGaZnO₄", "methods_and_checks": ["Plane-wave PAW DFT, with waves that fade out about a cutoff of 510 eV and end at 561, the one k-point (¼, ¼, ¼) and 0.01 eV of Gaussian smearing. The meta-GGA r²SCAN and the screened hybrid HSE06 each relaxed all the atoms, at a fixed lattice. Each cell is a periodic stack of 200 to 350 atoms or so, and a charge's images are corrected for in a model of layered dielectrics. Each charge has the lowest form that a search found near that site with the charge kept at the defect. Where a level lies outside the stack's gap, one of its charges is only metastable, and may lie several eV over a form that gives its carrier to the bands. A layer's band edges are calculated apart, in the same functional on a k-mesh, and lined up by the potential at its inner atoms. They are the bulk material's, and lack a thin layer's confinement, though a monolayer's are those of the lone sheet. A crystal's have r²SCAN's shift from spin–orbit coupling, which nothing else has, and a glass's lie in the tails of its bands. Against 10 measured levels of dangling bonds at Si and SiC under SiO₂, HSE06 was 0.58 eV off on average (28% of the gap). That failed our check, as it did no better between like cases than predicting no change. On Si its +1/0 levels were on average 0.31 eV too low (28%), and its 0/−1 levels 0.13 eV too high (12%). On SiC those of a C adatom over a second-layer C, which may not be the measured centre, were 2.01 eV too high (62%). Against 46 measured levels of main-group defects in bulk crystals, placed in the middle of such stacks' channels, HSE06 gave a value for 43, and was 0.13 eV off on average (7% of the gap). That missed our marks, but beat predicting no change between like cases. Against 24 measured levels of transition metals placed likewise, HSE06 was 0.18 eV off on average (13% of the gap). That passed our check. Against 9 measured levels in insulators, which are less surely assigned, HSE06 gave a value for 7, and was 0.54 eV off on average (8% of the insulator's calculated gap), mostly too low. That missed our marks, but beat predicting no change between like cases. Against 36 measured valence offsets at insulators, HSE06 was 0.73 eV off on average (36% of their size), mostly too low. That missed our marks, but beat predicting no change between like cases. HSE06's isotropic hyperfine couplings were a median of 22% from 9 measured ones. That missed our marks, but beat predicting no change between like cases."], "members": [{"member": "3.0 Å into the amorphous HfO₂ from interface 2, amorphous InGaZnO₄ over amorphous HfO₂ (started beside O244)", "note": "In HSE06 these atoms have left their sites in the clean stack, by up to 1.8 Å: in charge +1, Hf157. The energies and levels of such a charge include that rearrangement. In charge +2 the atoms ended in different forms in HSE06 and r²SCAN, so part of their difference is one of structure.", "HSE06": -4.01, "HISS": -5.15, "r²SCAN": -2.37}, {"member": "1.2 Å into the amorphous InGaZnO₄ from interface 2, amorphous InGaZnO₄ over amorphous HfO₂ (started beside O107)", "note": "In HSE06 these atoms have left their sites in the clean stack, by up to 1.7 Å: in charge +3, Zn53. The energies and levels of such a charge include that rearrangement. A cell of twice the area moves HSE06's energy of charge +3 by -0.17 eV, so the values aren't converged to better than that. In a cell of twice the area, charge +3 relaxed to other bonds, which is part of its change there.", "HSE06": -4.44, "HISS": -5.62, "r²SCAN": -2.86}, {"member": "3.8 Å into the amorphous InGaZnO₄ from interface 2, amorphous InGaZnO₄ over amorphous HfO₂ (started beside O234)", "note": "In HSE06 these atoms have left their sites in the clean stack, by up to 2.9 Å: in charge +3, Zn54; in charge +2 and +1, Zn49 and Zn54. The energies and levels of such a charge include that rearrangement. In HSE06's charge +3, +2 and +1 the added atom has pushed one of the stack's own over 2 Å away. The place given is the added atom's, and the trap may lie several Å from it.", "HSE06": -5.12, "HISS": -6.33, "r²SCAN": -3.37}], "agreement": {"margin": 0.05, "all methods": {"on_each_member's_sign": {"agree": 3, "disagree": 0}, "on_each_pair's_order": {"agree": 3, "disagree": 0}}, "HISS against HSE06": {"on_each_member's_sign": {"agree": 3, "disagree": 0}, "on_each_pair's_order": {"agree": 3, "disagree": 0}, "mean_difference": -1.18, "mean_absolute_difference_as_percent_of_the_mean_size": 26.0, "mean_absolute_difference_in_changes_between_members_as_percent_of_their_mean_size": 6.3}, "r²SCAN against HSE06": {"on_each_member's_sign": {"agree": 3, "disagree": 0}, "on_each_pair's_order": {"agree": 3, "disagree": 0}, "mean_difference": 1.66, "mean_absolute_difference_as_percent_of_the_mean_size": 36.6, "mean_absolute_difference_in_changes_between_members_as_percent_of_their_mean_size": 15.3}}}, {"quantity": "the level +3/+1, in eV over the valence edge of amorphous InGaZnO₄", "methods_and_checks": ["Plane-wave PAW DFT, with waves that fade out about a cutoff of 510 eV and end at 561, the one k-point (¼, ¼, ¼) and 0.01 eV of Gaussian smearing. The meta-GGA r²SCAN and the screened hybrid HSE06 each relaxed all the atoms, at a fixed lattice. Each cell is a periodic stack of 200 to 350 atoms or so, and a charge's images are corrected for in a model of layered dielectrics. Each charge has the lowest form that a search found near that site with the charge kept at the defect. Where a level lies outside the stack's gap, one of its charges is only metastable, and may lie several eV over a form that gives its carrier to the bands. A layer's band edges are calculated apart, in the same functional on a k-mesh, and lined up by the potential at its inner atoms. They are the bulk material's, and lack a thin layer's confinement, though a monolayer's are those of the lone sheet. A crystal's have r²SCAN's shift from spin–orbit coupling, which nothing else has, and a glass's lie in the tails of its bands. Against 10 measured levels of dangling bonds at Si and SiC under SiO₂, HSE06 was 0.58 eV off on average (28% of the gap). That failed our check, as it did no better between like cases than predicting no change. On Si its +1/0 levels were on average 0.31 eV too low (28%), and its 0/−1 levels 0.13 eV too high (12%). On SiC those of a C adatom over a second-layer C, which may not be the measured centre, were 2.01 eV too high (62%). Against 46 measured levels of main-group defects in bulk crystals, placed in the middle of such stacks' channels, HSE06 gave a value for 43, and was 0.13 eV off on average (7% of the gap). That missed our marks, but beat predicting no change between like cases. Against 24 measured levels of transition metals placed likewise, HSE06 was 0.18 eV off on average (13% of the gap). That passed our check. Against 9 measured levels in insulators, which are less surely assigned, HSE06 gave a value for 7, and was 0.54 eV off on average (8% of the insulator's calculated gap), mostly too low. That missed our marks, but beat predicting no change between like cases. Against 36 measured valence offsets at insulators, HSE06 was 0.73 eV off on average (36% of their size), mostly too low. That missed our marks, but beat predicting no change between like cases. HSE06's isotropic hyperfine couplings were a median of 22% from 9 measured ones. That missed our marks, but beat predicting no change between like cases."], "members": [{"member": "in charge +3, 4.0 Å into the amorphous HfO₂ from interface 2, amorphous InGaZnO₄ over amorphous HfO₂; in charge +1, 2.0 Å into the amorphous HfO₂ from interface 2, amorphous InGaZnO₄ over amorphous HfO₂ (started beside O244)", "note": "In HSE06 these atoms have left their sites in the clean stack, by up to 1.8 Å: in charge +1, Hf157. The energies and levels of such a charge include that rearrangement. In charge +2 the atoms ended in different forms in HSE06 and r²SCAN, so part of their difference is one of structure.", "HSE06": 3.35, "HISS": 3.92, "TASK": 2.74, "r²SCAN": 2.48}, {"member": "in charge +3, 0.5 Å into the amorphous InGaZnO₄ from interface 2, amorphous InGaZnO₄ over amorphous HfO₂; in charge +1, 1.1 Å into the amorphous InGaZnO₄ from interface 2, amorphous InGaZnO₄ over amorphous HfO₂ (started beside O107)", "note": "In HSE06 these atoms have left their sites in the clean stack, by up to 1.7 Å: in charge +3, Zn53. The energies and levels of such a charge include that rearrangement. A cell of twice the area moves HSE06's energy of charge +3 by -0.17 eV, so the values aren't converged to better than that. In a cell of twice the area, charge +3 relaxed to other bonds, which is part of its change there.", "HSE06": 3.21, "HISS": 3.82, "TASK": 2.61, "r²SCAN": 2.33}, {"member": "in charge +3, 3.8 Å into the amorphous InGaZnO₄ from interface 2, amorphous InGaZnO₄ over amorphous HfO₂; in charge +1, 3.8 Å into the amorphous InGaZnO₄ from interface 2, amorphous InGaZnO₄ over amorphous HfO₂ (started beside O234)", "note": "In HSE06 these atoms have left their sites in the clean stack, by up to 2.9 Å: in charge +3, Zn54; in charge +2 and +1, Zn49 and Zn54. The energies and levels of such a charge include that rearrangement. In HSE06's charge +3, +2 and +1 the added atom has pushed one of the stack's own over 2 Å away. The place given is the added atom's, and the trap may lie several Å from it.", "HSE06": 2.56, "HISS": 3.14, "TASK": 2.04, "r²SCAN": 1.72}], "agreement": {"margin": 0.05, "HISS against HSE06": {"on_each_member's_sign": {"agree": 3, "disagree": 0}, "on_each_pair's_order": {"agree": 3, "disagree": 0}, "mean_difference": 0.587, "mean_absolute_difference_as_percent_of_the_mean_size": 19.3, "mean_absolute_difference_in_changes_between_members_as_percent_of_their_mean_size": 5.1}, "TASK against HSE06": {"on_each_member's_sign": {"agree": 3, "disagree": 0}, "on_each_pair's_order": {"agree": 3, "disagree": 0}, "mean_difference": -0.577, "mean_absolute_difference_as_percent_of_the_mean_size": 19.0, "mean_absolute_difference_in_changes_between_members_as_percent_of_their_mean_size": 11.4}, "r²SCAN against HSE06": {"on_each_member's_sign": {"agree": 3, "disagree": 0}, "on_each_pair's_order": {"agree": 3, "disagree": 0}, "mean_difference": -0.863, "mean_absolute_difference_as_percent_of_the_mean_size": 28.4, "mean_absolute_difference_in_changes_between_members_as_percent_of_their_mean_size": 5.1}}}, {"quantity": "the level +2/+1, in eV over the valence edge of amorphous InGaZnO₄", "methods_and_checks": ["Plane-wave PAW DFT, with waves that fade out about a cutoff of 510 eV and end at 561, the one k-point (¼, ¼, ¼) and 0.01 eV of Gaussian smearing. The meta-GGA r²SCAN and the screened hybrid HSE06 each relaxed all the atoms, at a fixed lattice. Each cell is a periodic stack of 200 to 350 atoms or so, and a charge's images are corrected for in a model of layered dielectrics. Each charge has the lowest form that a search found near that site with the charge kept at the defect. Where a level lies outside the stack's gap, one of its charges is only metastable, and may lie several eV over a form that gives its carrier to the bands. A layer's band edges are calculated apart, in the same functional on a k-mesh, and lined up by the potential at its inner atoms. They are the bulk material's, and lack a thin layer's confinement, though a monolayer's are those of the lone sheet. A crystal's have r²SCAN's shift from spin–orbit coupling, which nothing else has, and a glass's lie in the tails of its bands. Against 10 measured levels of dangling bonds at Si and SiC under SiO₂, HSE06 was 0.58 eV off on average (28% of the gap). That failed our check, as it did no better between like cases than predicting no change. On Si its +1/0 levels were on average 0.31 eV too low (28%), and its 0/−1 levels 0.13 eV too high (12%). On SiC those of a C adatom over a second-layer C, which may not be the measured centre, were 2.01 eV too high (62%). Against 46 measured levels of main-group defects in bulk crystals, placed in the middle of such stacks' channels, HSE06 gave a value for 43, and was 0.13 eV off on average (7% of the gap). That missed our marks, but beat predicting no change between like cases. Against 24 measured levels of transition metals placed likewise, HSE06 was 0.18 eV off on average (13% of the gap). That passed our check. Against 9 measured levels in insulators, which are less surely assigned, HSE06 gave a value for 7, and was 0.54 eV off on average (8% of the insulator's calculated gap), mostly too low. That missed our marks, but beat predicting no change between like cases. Against 36 measured valence offsets at insulators, HSE06 was 0.73 eV off on average (36% of their size), mostly too low. That missed our marks, but beat predicting no change between like cases. HSE06's isotropic hyperfine couplings were a median of 22% from 9 measured ones. That missed our marks, but beat predicting no change between like cases."], "members": [{"member": "in charge +2, 3.0 Å into the amorphous HfO₂ from interface 2, amorphous InGaZnO₄ over amorphous HfO₂; in charge +1, 2.0 Å into the amorphous HfO₂ from interface 2, amorphous InGaZnO₄ over amorphous HfO₂ (started beside O244)", "note": "In HSE06 these two charges are never the lowest together. In HSE06 these atoms have left their sites in the clean stack, by up to 1.8 Å: in charge +1, Hf157. The energies and levels of such a charge include that rearrangement. In charge +2 the atoms ended in different forms in HSE06 and r²SCAN, so part of their difference is one of structure.", "HSE06": 2.19, "HISS": 2.7, "TASK": 1.51, "r²SCAN": 1.33}, {"member": "in charge +2, 1.2 Å into the amorphous InGaZnO₄ from interface 2, amorphous InGaZnO₄ over amorphous HfO₂; in charge +1, 1.1 Å into the amorphous InGaZnO₄ from interface 2, amorphous InGaZnO₄ over amorphous HfO₂ (started beside O107)", "note": "In HSE06 these two charges are never the lowest together. In HSE06 these atoms have left their sites in the clean stack, by up to 1.7 Å: in charge +3, Zn53. The energies and levels of such a charge include that rearrangement. A cell of twice the area moves HSE06's energy of charge +3 by -0.17 eV, so the values aren't converged to better than that. In a cell of twice the area, charge +3 relaxed to other bonds, which is part of its change there.", "HSE06": 2.55, "HISS": 3.07, "TASK": 1.97, "r²SCAN": 1.75}, {"member": "in charge +2, 3.8 Å into the amorphous InGaZnO₄ from interface 2, amorphous InGaZnO₄ over amorphous HfO₂; in charge +1, 3.8 Å into the amorphous InGaZnO₄ from interface 2, amorphous InGaZnO₄ over amorphous HfO₂ (started beside O234)", "note": "In HSE06 these two charges are never the lowest together. In HSE06 these atoms have left their sites in the clean stack, by up to 2.9 Å: in charge +3, Zn54; in charge +2 and +1, Zn49 and Zn54. The energies and levels of such a charge include that rearrangement. In HSE06's charge +3, +2 and +1 the added atom has pushed one of the stack's own over 2 Å away. The place given is the added atom's, and the trap may lie several Å from it.", "HSE06": 2.24, "HISS": 2.76, "TASK": 1.68, "r²SCAN": 1.29}], "agreement": {"margin": 0.05, "HISS against HSE06": {"on_each_member's_sign": {"agree": 3, "disagree": 0}, "on_each_pair's_order": {"agree": 2, "disagree": 0, "too_close_to_tell": 1}, "mean_difference": 0.517, "mean_absolute_difference_as_percent_of_the_mean_size": 22.2, "mean_absolute_difference_in_changes_between_members_as_percent_of_their_mean_size": 2.8}, "TASK against HSE06": {"on_each_member's_sign": {"agree": 3, "disagree": 0}, "on_each_pair's_order": {"agree": 2, "disagree": 0, "too_close_to_tell": 1}, "mean_difference": -0.607, "mean_absolute_difference_as_percent_of_the_mean_size": 26.1, "mean_absolute_difference_in_changes_between_members_as_percent_of_their_mean_size": 33.3}, "r²SCAN against HSE06": {"on_each_member's_sign": {"agree": 3, "disagree": 0}, "on_each_pair's_order": {"agree": 2, "disagree": 0, "too_close_to_tell": 1}, "mean_difference": -0.87, "mean_absolute_difference_as_percent_of_the_mean_size": 37.4, "mean_absolute_difference_in_changes_between_members_as_percent_of_their_mean_size": 41.7}}}, {"quantity": "the formation energy of charge +1, in eV, with atoms exchanged with their elements and the Fermi level at the valence edge of amorphous InGaZnO₄", "methods_and_checks": ["Plane-wave PAW DFT, with waves that fade out about a cutoff of 510 eV and end at 561, the one k-point (¼, ¼, ¼) and 0.01 eV of Gaussian smearing. The meta-GGA r²SCAN and the screened hybrid HSE06 each relaxed all the atoms, at a fixed lattice. Each cell is a periodic stack of 200 to 350 atoms or so, and a charge's images are corrected for in a model of layered dielectrics. Each charge has the lowest form that a search found near that site with the charge kept at the defect. Where a level lies outside the stack's gap, one of its charges is only metastable, and may lie several eV over a form that gives its carrier to the bands. A layer's band edges are calculated apart, in the same functional on a k-mesh, and lined up by the potential at its inner atoms. They are the bulk material's, and lack a thin layer's confinement, though a monolayer's are those of the lone sheet. A crystal's have r²SCAN's shift from spin–orbit coupling, which nothing else has, and a glass's lie in the tails of its bands. Against 10 measured levels of dangling bonds at Si and SiC under SiO₂, HSE06 was 0.58 eV off on average (28% of the gap). That failed our check, as it did no better between like cases than predicting no change. On Si its +1/0 levels were on average 0.31 eV too low (28%), and its 0/−1 levels 0.13 eV too high (12%). On SiC those of a C adatom over a second-layer C, which may not be the measured centre, were 2.01 eV too high (62%). Against 46 measured levels of main-group defects in bulk crystals, placed in the middle of such stacks' channels, HSE06 gave a value for 43, and was 0.13 eV off on average (7% of the gap). That missed our marks, but beat predicting no change between like cases. Against 24 measured levels of transition metals placed likewise, HSE06 was 0.18 eV off on average (13% of the gap). That passed our check. Against 9 measured levels in insulators, which are less surely assigned, HSE06 gave a value for 7, and was 0.54 eV off on average (8% of the insulator's calculated gap), mostly too low. That missed our marks, but beat predicting no change between like cases. Against 36 measured valence offsets at insulators, HSE06 was 0.73 eV off on average (36% of their size), mostly too low. That missed our marks, but beat predicting no change between like cases. HSE06's isotropic hyperfine couplings were a median of 22% from 9 measured ones. That missed our marks, but beat predicting no change between like cases."], "members": [{"member": "2.0 Å into the amorphous HfO₂ from interface 2, amorphous InGaZnO₄ over amorphous HfO₂ (started beside O244)", "note": "In HSE06 these atoms have left their sites in the clean stack, by up to 1.8 Å: in charge +1, Hf157. The energies and levels of such a charge include that rearrangement. In charge +2 the atoms ended in different forms in HSE06 and r²SCAN, so part of their difference is one of structure.", "HSE06": -1.82, "HISS": -2.45, "r²SCAN": -1.04}, {"member": "1.1 Å into the amorphous InGaZnO₄ from interface 2, amorphous InGaZnO₄ over amorphous HfO₂ (started beside O107)", "note": "In HSE06 these atoms have left their sites in the clean stack, by up to 1.7 Å: in charge +3, Zn53. The energies and levels of such a charge include that rearrangement. A cell of twice the area moves HSE06's energy of charge +3 by -0.17 eV, so the values aren't converged to better than that. In a cell of twice the area, charge +3 relaxed to other bonds, which is part of its change there.", "HSE06": -1.89, "HISS": -2.55, "r²SCAN": -1.1}, {"member": "3.8 Å into the amorphous InGaZnO₄ from interface 2, amorphous InGaZnO₄ over amorphous HfO₂ (started beside O234)", "note": "In HSE06 these atoms have left their sites in the clean stack, by up to 2.9 Å: in charge +3, Zn54; in charge +2 and +1, Zn49 and Zn54. The energies and levels of such a charge include that rearrangement. In HSE06's charge +3, +2 and +1 the added atom has pushed one of the stack's own over 2 Å away. The place given is the added atom's, and the trap may lie several Å from it.", "HSE06": -2.88, "HISS": -3.57, "r²SCAN": -2.08}], "agreement": {"margin": 0.05, "all methods": {"on_each_member's_sign": {"agree": 3, "disagree": 0}, "on_each_pair's_order": {"agree": 3, "disagree": 0}}, "HISS against HSE06": {"on_each_member's_sign": {"agree": 3, "disagree": 0}, "on_each_pair's_order": {"agree": 3, "disagree": 0}, "mean_difference": -0.66, "mean_absolute_difference_as_percent_of_the_mean_size": 30.0, "mean_absolute_difference_in_changes_between_members_as_percent_of_their_mean_size": 5.7}, "r²SCAN against HSE06": {"on_each_member's_sign": {"agree": 3, "disagree": 0}, "on_each_pair's_order": {"agree": 3, "disagree": 0}, "mean_difference": 0.79, "mean_absolute_difference_as_percent_of_the_mean_size": 36.0, "mean_absolute_difference_in_changes_between_members_as_percent_of_their_mean_size": 1.9}}}]}